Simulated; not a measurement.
{"formula": "ZrAu2Zn8", "space_group": "Immm", "property": "Bader charges", "method": {"name": "r²SCAN, with Bader's analysis of the density", "program": "our DFT code", "known_error": "In our tests on over 100 crystals, our DFT code's and VASP's mean charges of an element differed by 0.01 e in the median, and by about 0.3 e at most, in perchlorates, where our DFT code's match a calculation with all the electrons."}, "notes": ["Sites are numbered by element in the order of the structure's list, and are given only where an element's atoms differ by 0.05 e or more.", "A Bader charge is not an oxidation state: in a salt it's usually smaller, and in an alloy it also counts how the atoms share the space.", "Our own script averages the atoms' charges, and gives any maximum of the density on a bond between two like atoms of a non-metal or metalloid to those atoms.", "Electrons between the atoms, as in an electride, count as an atom's unless the density has a maximum there.", "The values leave out spin–orbit coupling."], "structure": {"cell": {"a": 4.439, "b": 7.305, "c": 10.93}, "sites": [["Zr", "2a", 0, 0, 0], ["Au", "4h", 0, 0.2136, 0.5], ["Zn", "4i", 0, 0, 0.2824], ["Zn", "4j", 0.5, 0, 0.1624], ["Zn", "8l", 0, 0.3232, 0.1331]], "relaxed_in": "r²SCAN", "starting_structure": "a calculated one from the Alexandria database"}, "values": {"mean_charges_e": {"Zr": 1.41, "Au": -0.95, "Zn": 0.06}, "charges_of_unlike_sites_e": {"Zn1": 0.05, "Zn2": -0.03, "Zn3": 0.11}, "mean_basin_volumes_Å3": {"Zr": 14.4, "Au": 22.3, "Zn": 14.8}}, "ground_state": {"method": "r²SCAN", "program": "our DFT code", "energy_above_hull_meV_per_atom": 75, "magnetic_order": "none"}, "run_times": {"this_property": ["Our DFT code, r²SCAN single point with Bader charges (11 atoms, 540 k-points): 44 s on 4 vCPUs (AMD EPYC)."]}}